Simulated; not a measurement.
{"material": "amorphous Al₀.₉Si₀.₁N₁.₀₃ on InAlAs₂", "family": "amorphous insulators on silicon, germanium and other cubic channels", "design": {"channel": "InAlAs2", "host": "Al", "guest": "Si", "share": 0.1, "nitrogen": 1}, "what": "one cell of amorphous Al₀.₉Si₀.₁N₁.₀₃", "formula": "Al59N67Si6", "method": "Quenched from the melt with the learned potential PET-MAD, which also gave the vibrations, and relaxed with its cell in r²SCAN (our DFT code). The gap with vibrations is from one snapshot, so its difference from the gap at rest is noisy. A gap is at Γ. It passes over one filled level for every 20 anions, and up to as many empty ones that are spread over fewer than ten atoms. Our DFT code is version 0.2.0, and VASP is version 6.6.1, in our patched build r10. PET-MAD gives forces in two ways, as the gradient of its energy and by a quicker direct prediction, which needn't agree with it. This cell was quenched with the gradient, and the glasses in the method's own check against measurements with the direct forces. The optical permittivity is from r²SCAN in VASP.", "check_against_measurements": {"summary": "This method failed its check, against internal photoemission from one group on 12 channels and photoemission from seven groups on silicon. Between channels, a change in the insulator's conduction edge over the channel's valence edge was 0.68 eV off (root mean square), where 0.5 was allowed and predicting no change gives 0.70. A change of insulator was 0.69 eV off for electrons, against 0.64, and 0.87 for holes, against 0.92. Without silica, both were about twice as far off as predicting no change. Against internal photoemission, the conduction edges of insulators other than silica lay 0.5 eV too low on silicon, on average, and 0.5 eV too high on germanium. Barriers for holes were 0.7 eV too high on average, and Al₂O₃'s and HfO₂'s on silicon 0.9 to 2.3 eV too high. Nine of the alloy channels weren't compared, SiGe among them. The channel's gap, which the barrier for electrons subtracts, is unchecked, as are the density, the permittivity and the bonds.", "properties": {}}, "caveats": ["By our own rule, a cell is partly crystallised if its cations' strongest Bragg peak is over half a perfect crystal's. Glassy ones have 0.15 to 0.4 of it, and some lie between.", "The hybrid's gaps of these glasses can miss those of real films by about 2 eV either way. Silica's is 9.9 eV against a measured 8.9 (Afanas'ev and Stesmans, 2000)."], "quench_ps": 13.8, "partly_crystallised": false, "density_g_cm3": 3.096, "optical_permittivity_zz": 4.482, "gap_ev": {"r2scan": 3.248, "hse06": 3.986, "dielectric_dependent_pbe0": 4.513, "dielectric_dependent_pbe0_with_vibrations": 4.438}, "cations": {"Al": {"anions_around": 4.068, "median_bond_angstrom": 1.904}, "Si": {"anions_around": 4.0, "median_bond_angstrom": 1.753}}, "largest_force_left_ev_angstrom": 0.053, "structure_from_learned_potential": {"lattice_angstrom": [[11.321, 0.0, 0.0], [0.0, 11.321, 0.0], [0.0, 0.0, 11.321]], "sites_fractional": [["Al", 0.4254, 0.1883, 0.3559], ["Si", 0.1958, 0.0042, 0.1594], ["Al", 0.0453, 0.9548, 0.3939], ["Al", 0.172, 0.6695, 0.8069], ["N", 0.4408, 0.3557, 0.3361], ["N", 0.5818, 0.6895, 0.7491], ["Al", 0.3332, 0.3123, 0.9638], ["N", 0.1485, 0.9469, 0.5242], ["N", 0.1898, 0.1601, 0.1698], ["N", 0.6619, 0.7909, 0.0121], ["Al", 0.259, 0.8168, 0.5028], ["Al", 0.7986, 0.9222, 0.2724], ["Al", 0.5341, 0.4302, 0.4597], ["N", 0.3909, 0.8116, 0.3818], ["Si", 0.1113, 0.9194, 0.6666], ["N", 0.49, 0.3412, 0.0034], ["Al", 0.98, 0.3936, 0.6284], ["Al", 0.6384, 0.7834, 0.1798], ["N", 0.5103, 0.0736, 0.4534], ["N", 0.7151, 0.1746, 0.3255], ["Al", 0.1329, 0.9137, 0.8977], ["Al", 0.6133, 0.2317, 0.9567], ["Al", 0.3189, 0.4142, 0.7276], ["N", 0.4814, 0.59, 0.5056], ["Al", 0.1353, 0.4439, 0.9714], ["Al", 0.846, 0.9784, 0.5779], ["Al", 0.6741, 0.8133, 0.6953], ["N", 0.8247, 0.8289, 0.639], ["N", 0.8469, 0.656, 0.8309], ["N", 0.5867, 0.0761, 0.019], ["Al", 0.7155, 0.4471, 0.05], ["Al", 0.7789, 0.6721, 0.9833], ["N", 0.0678, 0.7758, 0.7016], ["N", 0.4709, 0.1634, 0.201], ["Al", 0.7061, 0.1023, 0.7546], ["N", 0.2044, 0.3595, 0.8505], ["N", 0.0859, 0.2616, 0.6344], ["N", 0.9492, 0.7721, 0.0815], ["N", 0.1459, 0.3458, 0.325], ["Al", 0.1716, 0.1763, 0.3364], ["N", 0.2698, 0.4321, 0.5382], ["N", 0.8992, 0.3867, 0.4936], ["N", 0.3059, 0.5568, 0.2956], ["N", 0.7246, 0.4695, 0.6537], ["N", 0.8155, 0.5635, 0.1242], ["Al", 0.0007, 0.6731, 0.5645], ["Al", 0.8773, 0.14, 0.301], ["Al", 0.1628, 0.3257, 0.1657], ["N", 0.8761, 0.0407, 0.1671], ["N", 0.5519, 0.2892, 0.5499], ["Al", 0.9674, 0.5413, 0.8094], ["Al", 0.5983, 0.3615, 0.6923], ["Al", 0.2924, 0.4175, 0.3769], ["N", 0.3668, 0.7912, 0.627], ["Al", 0.2344, 0.2823, 0.5666], ["Al", 0.8977, 0.249, 0.0871], ["Al", 0.7324, 0.3368, 0.3004], ["N", 0.2635, 0.42, 0.0781], ["N", 0.88, 0.9293, 0.4192], ["Al", 0.1964, 0.5653, 0.5852], ["N", 0.9504, 0.3712, 0.7956], ["Al", 0.5959, 0.9343, 0.9294], ["N", 0.837, 0.1294, 0.8374], ["N", 0.1083, 0.9896, 0.0395], ["N", 0.6919, 0.4656, 0.4005], ["Al", 0.0664, 0.1173, 0.5597], ["Al", 0.4213, 0.075, 0.0673], ["N", 0.3357, 0.9407, 0.1244], ["N", 0.7897, 0.7574, 0.269], ["N", 0.3304, 0.2465, 0.6904], ["Al", 0.6199, 0.0878, 0.1928], ["Al", 0.4414, 0.6055, 0.6864], ["N", 0.6392, 0.4064, 0.1852], ["Al", 0.1597, 0.6346, 0.3045], ["Al", 0.1607, 0.1372, 0.9943], ["N", 0.891, 0.3144, 0.2467], ["N", 0.4377, 0.0388, 0.6897], ["N", 0.281, 0.5837, 0.7242], ["N", 0.2866, 0.1784, 0.4511], ["N", 0.0692, 0.1552, 0.865], ["N", 0.476, 0.4565, 0.7627], ["Al", 0.7894, 0.7789, 0.4708], ["Al", 0.4956, 0.3304, 0.1779], ["N", 0.8545, 0.6346, 0.4978], ["Al", 0.8129, 0.2867, 0.8431], ["N", 0.0152, 0.591, 0.2394], ["Al", 0.6477, 0.1699, 0.4769], ["Al", 0.5746, 0.9917, 0.6115], ["N", 0.63, 0.9348, 0.253], ["Al", 0.9153, 0.7979, 0.7727], ["Al", 0.4871, 0.7507, 0.5305], ["Al", 0.9491, 0.4616, 0.1681], ["Si", 0.8995, 0.6825, 0.1939], ["Al", 0.3209, 0.1136, 0.7832], ["N", 0.6462, 0.9504, 0.7745], ["N", 0.6586, 0.5442, 0.9316], ["Al", 0.9508, 0.9354, 0.0529], ["Al", 0.425, 0.164, 0.5821], ["N", 0.1595, 0.9337, 0.2843], ["Al", 0.5309, 0.9247, 0.3839], ["Al", 0.5007, 0.4895, 0.9255], ["Al", 0.4343, 0.6404, 0.3488], ["N", 0.1502, 0.6855, 0.4685], ["N", 0.4196, 0.6239, 0.9974], ["N", 0.616, 0.8481, 0.5181], ["Si", 0.792, 0.497, 0.5158], ["Al", 0.2934, 0.8384, 0.2482], ["Si", 0.0842, 0.2838, 0.7914], ["N", 0.6496, 0.2518, 0.799], ["Al", 0.6649, 0.552, 0.2604], ["N", 0.9616, 0.9213, 0.8802], ["N", 0.0302, 0.3521, 0.0664], ["N", 0.0424, 0.5427, 0.657], ["N", 0.1996, 0.7758, 0.9267], ["N", 0.2176, 0.9715, 0.7675], ["Al", 0.326, 0.5713, 0.1275], ["N", 0.0766, 0.5833, 0.9247], ["N", 0.3201, 0.1474, 0.9506], ["N", 0.2271, 0.7131, 0.1552], ["Al", 0.3773, 0.8941, 0.7506], ["N", 0.0179, 0.1403, 0.4006], ["N", 0.4469, 0.8574, 0.901], ["Al", 0.5394, 0.7147, 0.9193], ["Al", 0.0995, 0.7059, 0.0403], ["Al", 0.9931, 0.3312, 0.3801], ["N", 0.9871, 0.022, 0.6653], ["N", 0.7709, 0.3015, 0.0031], ["Al", 0.3373, 0.7919, 0.0076], ["Al", 0.7045, 0.5781, 0.7724], ["N", 0.721, 0.0822, 0.5905], ["N", 0.5528, 0.6629, 0.2434], ["Si", 0.9591, 0.0596, 0.8147]]}, "structure_after_r2scan": {"lattice_angstrom": [[11.275, -0.065, 0.068], [-0.065, 11.411, -0.073], [0.068, -0.073, 11.251]], "sites_fractional": [["Al", 0.4244, 0.189, 0.3568], ["Si", 0.1957, 0.0049, 0.1594], ["Al", 0.0428, 0.9546, 0.3928], ["Al", 0.1742, 0.6711, 0.8047], ["N", 0.4395, 0.3559, 0.336], ["N", 0.583, 0.6885, 0.7508], ["Al", 0.3347, 0.3124, 0.9606], ["N", 0.1468, 0.9455, 0.5225], ["N", 0.1862, 0.1612, 0.1684], ["N", 0.662, 0.7903, 0.0119], ["Al", 0.2572, 0.8168, 0.503], ["Al", 0.7975, 0.9199, 0.2779], ["Al", 0.5346, 0.4302, 0.4588], ["N", 0.3897, 0.8104, 0.3804], ["Si", 0.11, 0.9202, 0.6661], ["N", 0.4914, 0.3413, 0.0028], ["Al", 0.9829, 0.3932, 0.6287], ["Al", 0.6381, 0.7816, 0.1812], ["N", 0.5087, 0.074, 0.4538], ["N", 0.7142, 0.1742, 0.3217], ["Al", 0.1305, 0.9118, 0.8975], ["Al", 0.6136, 0.2315, 0.9565], ["Al", 0.3183, 0.4144, 0.7255], ["N", 0.4798, 0.5909, 0.5058], ["Al", 0.1393, 0.4477, 0.9706], ["Al", 0.8442, 0.9767, 0.581], ["Al", 0.6692, 0.8147, 0.6926], ["N", 0.8217, 0.8282, 0.6411], ["N", 0.8498, 0.6551, 0.8319], ["N", 0.5881, 0.0764, 0.0195], ["Al", 0.7157, 0.4464, 0.0483], ["Al", 0.778, 0.6707, 0.9838], ["N", 0.0669, 0.7765, 0.7005], ["N", 0.4708, 0.1632, 0.2013], ["Al", 0.7034, 0.1028, 0.7533], ["N", 0.2044, 0.3593, 0.8495], ["N", 0.0845, 0.2593, 0.6353], ["N", 0.9504, 0.7702, 0.0816], ["N", 0.1451, 0.3466, 0.3249], ["Al", 0.1697, 0.1799, 0.335], ["N", 0.2701, 0.4292, 0.5401], ["N", 0.8998, 0.3856, 0.4953], ["N", 0.305, 0.5561, 0.2944], ["N", 0.724, 0.4707, 0.6529], ["N", 0.8145, 0.5635, 0.1279], ["Al", 0.0058, 0.6701, 0.5656], ["Al", 0.8763, 0.1405, 0.2941], ["Al", 0.1638, 0.3282, 0.1644], ["N", 0.8756, 0.0283, 0.1735], ["N", 0.5522, 0.2892, 0.5479], ["Al", 0.9693, 0.5413, 0.8105], ["Al", 0.5989, 0.3612, 0.6916], ["Al", 0.292, 0.4189, 0.3771], ["N", 0.3624, 0.7956, 0.6277], ["Al", 0.2351, 0.2797, 0.5668], ["Al", 0.9019, 0.2646, 0.0807], ["Al", 0.7315, 0.3357, 0.2984], ["N", 0.2665, 0.4206, 0.0762], ["N", 0.8806, 0.9239, 0.4235], ["Al", 0.201, 0.5642, 0.5854], ["N", 0.9504, 0.3716, 0.7955], ["Al", 0.5968, 0.9348, 0.9297], ["N", 0.8348, 0.1294, 0.8345], ["N", 0.1083, 0.9887, 0.0396], ["N", 0.6944, 0.4656, 0.3995], ["Al", 0.0644, 0.1163, 0.5589], ["Al", 0.4214, 0.0766, 0.0658], ["N", 0.3358, 0.9428, 0.1241], ["N", 0.789, 0.7565, 0.2733], ["N", 0.3296, 0.2464, 0.6904], ["Al", 0.6189, 0.0855, 0.1944], ["Al", 0.4465, 0.6015, 0.6868], ["N", 0.6402, 0.4043, 0.1844], ["Al", 0.1614, 0.635, 0.3054], ["Al", 0.161, 0.1348, 0.9946], ["N", 0.8916, 0.3149, 0.2459], ["N", 0.437, 0.0411, 0.6912], ["N", 0.2847, 0.5838, 0.7244], ["N", 0.2837, 0.1764, 0.4489], ["N", 0.0647, 0.1581, 0.8704], ["N", 0.4765, 0.4546, 0.7624], ["Al", 0.7955, 0.7757, 0.471], ["Al", 0.4958, 0.3293, 0.1776], ["N", 0.8591, 0.6332, 0.4989], ["Al", 0.8123, 0.2858, 0.8394], ["N", 0.0152, 0.5965, 0.2422], ["Al", 0.648, 0.1692, 0.4758], ["Al", 0.5728, 0.9922, 0.6115], ["N", 0.629, 0.933, 0.2545], ["Al", 0.9137, 0.7974, 0.7725], ["Al", 0.4816, 0.7518, 0.5305], ["Al", 0.95, 0.4665, 0.174], ["Si", 0.8993, 0.684, 0.1956], ["Al", 0.3186, 0.1144, 0.7823], ["N", 0.6428, 0.9518, 0.7727], ["N", 0.6622, 0.5422, 0.9314], ["Al", 0.9504, 0.9323, 0.0561], ["Al", 0.4276, 0.165, 0.5842], ["N", 0.1576, 0.9326, 0.2824], ["Al", 0.5294, 0.924, 0.3859], ["Al", 0.5035, 0.4892, 0.9253], ["Al", 0.434, 0.6395, 0.3476], ["N", 0.1533, 0.6826, 0.47], ["N", 0.4204, 0.6237, 0.9948], ["N", 0.6115, 0.8488, 0.5204], ["Si", 0.7942, 0.4966, 0.5155], ["Al", 0.2928, 0.8406, 0.2478], ["Si", 0.0826, 0.2836, 0.793], ["N", 0.6496, 0.2521, 0.7968], ["Al", 0.6682, 0.5505, 0.2586], ["N", 0.9589, 0.9216, 0.8819], ["N", 0.0322, 0.3637, 0.0684], ["N", 0.0454, 0.5418, 0.6574], ["N", 0.1996, 0.7778, 0.9254], ["N", 0.2152, 0.973, 0.7684], ["Al", 0.3281, 0.5716, 0.1258], ["N", 0.0802, 0.5841, 0.9237], ["N", 0.3202, 0.1486, 0.9501], ["N", 0.2303, 0.7134, 0.154], ["Al", 0.3761, 0.897, 0.7527], ["N", 0.0153, 0.1405, 0.3992], ["N", 0.4469, 0.8584, 0.9023], ["Al", 0.5375, 0.7172, 0.9182], ["Al", 0.1008, 0.7057, 0.0401], ["Al", 0.992, 0.3267, 0.381], ["N", 0.9871, 0.0212, 0.6672], ["N", 0.7721, 0.3028, 0.0003], ["Al", 0.3356, 0.7932, 0.0088], ["Al", 0.707, 0.5794, 0.7721], ["N", 0.7203, 0.0822, 0.5886], ["N", 0.5545, 0.6584, 0.2424], ["Si", 0.9568, 0.0591, 0.8177]]}, "run_times": ["r²SCAN and HSE06 on the channel's crystal in our DFT code (8 atoms): 322 s on 16 vCPUs (Intel Xeon).", "melt and quench of the insulator on the channel with PET-MAD, 10 runs (289 atoms): 1,170 to 1,772 s each on 16 vCPUs (AMD EPYC, Intel Xeon).", "r²SCAN relaxation of the stack in our DFT code, 10 runs (289 atoms): 226 to 484 s each on 16 vCPUs (Intel Xeon).", "melt, quench and vibrations of the glass with PET-MAD, on its energy's gradient, 6 runs (132 atoms): 6,051 to 6,151 s each on 4 vCPUs (AMD EPYC).", "r²SCAN relaxation of the glass in our DFT code, 6 runs (132 atoms): 72 to 266 s each on 16 vCPUs (AMD EPYC, Intel Xeon).", "levels of the glass in our DFT code, once with HSE06 and twice with dielectric-dependent PBE0, 6 runs (132 atoms): 98 to 280 s each on 16 vCPUs (AMD EPYC, Intel Xeon)."]}